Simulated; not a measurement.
{"formula": "Na2HgO2", "space_group": "I4/mmm", "property": "point defect", "of": {"defect": "interstitial O"}, "method": {"name": "HSE06 supercell at one k-point, with the atoms held where r²SCAN left them after a search in PBEsol, and corrected for its size", "program": "VASP 6.6.1, with our DFT code for the band gap and the permittivities, and pydefect 0.10.1 for the correction"}, "notes": ["Charges from +2 to −2 were calculated, in a supercell of 60 atoms whose images lie 9.8 Å apart. There, at one mean-value k-point, away from Γ, VASP relaxed 19 defect structures with PBEsol, and then, with r²SCAN, the best at each charge that the defect held. A relaxation stops, often at its first step in the second functional, once it is predicted to gain under 4 meV more in the first or 8 meV in the second, and that gain is counted. One that runs out of steps may have up to 50 meV left. The size correction (after Kumagai and Oba) uses a static permittivity of 5.8 to 7.3 by axis.", "Each charge's spin was chosen at a k-point that splits degenerate levels, and in PBEsol unless another came close there, so a higher one may be the true one. Only its likeliest places were calculated, so a lower one may have been missed. Only the nearest neighbours are listed, so longer bonds may be left out.", "The remaining notes are on the crystal's structure and ground state.", "The gap in r²SCAN is typically 20 to 30% too narrow, by our tests."], "caution": "Some of these results are doubtful; see the notes after them.", "values": {"host_band_gap_eV": 2.96, "stable_charges": [1, 0, -1, -2], "transition_levels": [{"charges": "+1/0", "above_valence_band_eV": 0.04, "below_conduction_band_eV": 2.92}, {"charges": "0/-1", "above_valence_band_eV": 1.69, "below_conduction_band_eV": 1.27}, {"charges": "-1/-2", "above_valence_band_eV": 2.33, "below_conduction_band_eV": 0.62}]}, "structure": {"cell": {"a": 3.388, "c": 13.296}, "sites": [["Na", "4e", 0, 0, 0.3229], ["Hg", "2a", 0, 0, 0], ["O", "4e", 0, 0, 0.1487]], "relaxed_in": "r²SCAN", "starting_structure": "a measured one from the Crystallography Open Database"}, "ground_state": {"method": "r²SCAN", "program": "our DFT code", "energy_above_hull_meV_per_atom": 0, "magnetic_order": "none"}, "notes_on_the_results": {"notes": ["VASP then ran HSE06 on four of the defect's structures and on the perfect cell, with the atoms held. Those are the states that were stable in r²SCAN or might become so, and the hybrid hasn't tested any other charge. The valence-band top is the perfect cell's highest level, moved by r²SCAN's step from its k-point to the true top, and the gap of 3.0 eV is HSE06's by our DFT code. These values leave out spin–orbit coupling, which narrows the ground state's gap by 0.09 eV.", "As the Fermi level rises through the gap, the defect's charge goes from +1 to 0, then −1, then −2. (+1/0) lies 0.04 eV above the valence-band top and 2.92 eV below the conduction-band bottom. (0/−1) lies 1.69 eV above the valence-band top and 1.27 eV below the conduction-band bottom. (−1/−2) lies 2.33 eV above the valence-band top and 0.62 eV below the conduction-band bottom.", "Counting from the valence-band top, the study from r²SCAN's energies, in the same gap, has (0/−1) at 1.38 eV; (−1/−2) at 2.30 eV.", "At a charge of −2, it has 2 Na at 2.21 Å and 4 Hg at 2.41 Å. At a charge of −1, with one unpaired electron and 71% of the atoms' spin on one O, it has 2 Na at 2.26 Å and 4 Hg at 2.45 to 2.48 Å. At a charge of 0, it has 1 O at 1.48 Å. At a charge of +1, with one unpaired electron and 77% of the atoms' spin on two O, it has 1 O at 1.43 Å.", "At a charge of +1, HSE06 leaves a force of 3.2 eV/Å, net of any in the perfect cell, on an atom, so that state might gain up to some tenths of an eV by relaxing.", "The level (+1/0) lies so near the valence-band top that the charge +1 may not be stable. In the study in r²SCAN, the last hole at a charge of +1 is bound hardly more deeply, if at all, than one that traps itself in the perfect crystal, which gains perhaps 0.25 eV with its self-interaction avoided. So it may belong or pass to the host, and that charge may not be stable. HSE06 often makes so wide a gap too narrow, by a few tenths of an eV or, in the widest, by over 2 eV, so levels may lie further from one edge or both than is given, and one just inside the true gap may be missed.", "The remaining notes are on the crystal's structure and ground state.", "Learned potentials relaxed some other structures of this formula and put them higher, and DFT didn't calculate them, so one may still be lower."], "on_the_method": {"known_error": "This sort of defect wasn't checked systematically, but donors' levels deeper than 0.1 eV were 0.3 eV from measured ones on average, and anion vacancies' 0.5 eV."}}, "run_times": {"this_property": ["Our DFT code, r²SCAN single point (5 atoms, 147 k-points): 3 s on 4 vCPUs (AMD EPYC).", "Our DFT code, HSE06 single point with band energies, 2 runs (5 atoms, 147 k-points): 14 s (bands at 1 k-point) and 19 s (bands at 2 k-points) on 16 vCPUs (AMD EPYC).", "Our DFT code, r²SCAN single point with band energies (5 atoms, 243 k-points, bands at 4 k-points): 5 s on 4 vCPUs (AMD EPYC).", "Our DFT code, r²SCAN DFPT Γ-point phonons, permittivity and Born charges with their ground state (5 atoms, 243 k-points, further k-points of its own for the field's response): 24 s on 4 vCPUs (AMD EPYC).", "pydefect, finite-size charge corrections, 18 runs: 2 to 3 s each on 4 vCPUs (AMD EPYC), summing to 46 s.", "Its runs, timed or not, include those on the perfect crystal, and the semilocal search for the defect's structures."]}}